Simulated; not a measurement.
{"title": "The residual resistivity of Al3Zr (D023) with vacancies on sites of Al, 12.0 for each 100 of all its sites, which is 16% of its Al sites", "composition, at.%": {"Zr": 28.4, "Al": 71.6}, "the perfect crystal": "Al3Zr (D023), I4/mmm (139)", "series": ["The residual resistivity of Al3Zr (D023) with vacancies on sites of Al", "The residual resistivity of Al3Zr (D023) with defects, about 12 for each 100 of all the crystal's sites", "The residual resistivity of aluminides with vacancies on sites of Al, about 12 for each 100 of all the crystal's sites"], "method": "The Kubo–Greenwood formula, summed by our own script on the levels and velocities of plane-wave PAW DFT in VASP 6.6.1, in r²SCAN, PBEsol and LDA, all on structures that PBEsol relaxed at 400 eV on 2×2×2 k-points. Each method has one self-consistent run on each cell, on 8 other inequivalent k-points, at 400 eV, with a Gaussian smearing of 0.1 eV and the PBE PAW datasets Al and Zr_sv. The runs have no spin, and no moments were tried. A periodic cell conducts perfectly by itself, so each one's conductivity, as a mean over directions, was summed with an added scattering rate η of 0.1 to 0.5 eV (a Lorentzian's half width), and fitted to 1/(ρ + aη) + cη. The result is the cells' mean ρ, and the extrapolation is our own. The atoms are at rest, so it leaves out phonons, as well as grain boundaries, surfaces, spin–orbit coupling and localisation beyond the cell.", "structures found by": "Three supercells of different shapes each had 52 Zr and 156 Al sites. In each, 25 random Al atoms were taken out. Each cell was shaken and relaxed on the learned potential PET-MAD, and PBEsol then relaxed its atoms and its cell. The disorder is frozen in, and wasn't annealed. We didn't calculate whether the crystal would hold so much, or would hold it in this form, so a real film may instead have other defects, clusters or a second phase.", "our tests": "We compared about 680 of our results with about 3 defects for each 100 sites, in PBEsol, with the dilute limit by another method and program, which they needn't match exactly. In hosts with ample carriers, about 530 defects with no spin gave a median of 0.99 times that limit, with four fifths between 0.78 and 1.22 times, and all between 0.3 and 2.5. Another 70 weak scatterers, whose limit is under 5 µΩ·cm, gave 0.8 to 2.3 times, and 34 that were run with spin 0.2 to 1.9. In semimetals and other hosts with few carriers, 46 gave 0.1 to 3.3 times. That leaves out the cases that we call unresolved and ten whose guests lay in another place, and no larger amount was compared. The functionals share these errors, so their spread is no bound on them.", "lab check": "This method narrowly passed its lab check on crystals. r²SCAN (or PBEsol, for three with moments) was off by a factor of 1.32 on average, where our limit for passing is 1.35, against the measured residual resistivities of 21 crystals with 2 to 26% of vacancies or solutes. It gave 0.6 to 1.3 times the measured value, but 3.5 times for one nitride whose perfect crystal is unstable. It put in the right order all ten pairs that differ only in amount, and whose measured values differ by over 20%. None had interstitials or exchanged atoms, and none was of NiAl, TiN, Ru, Mo, Rh or Ir.", "doubts": ["Some of these results are doubtful; see the notes after them."], "results": {"r²SCAN": {"the residual resistivity, in µΩ·cm": 180, "the same from each cell alone, µΩ·cm": [179, 179, 182], "the same from η of 0.2 to 0.6 eV, µΩ·cm": 181, "the same for the perfect crystal, which should give zero, µΩ·cm": 1.9, "states at the Fermi level, per eV and atom": 0.43, "the perfect crystal's states there": 0.24}, "PBEsol": {"the residual resistivity, in µΩ·cm": 172, "the same from each cell alone, µΩ·cm": [169, 174, 174], "the same from η of 0.2 to 0.6 eV, µΩ·cm": 173, "the same for the perfect crystal, which should give zero, µΩ·cm": 2.5, "states at the Fermi level, per eV and atom": 0.48, "the perfect crystal's states there": 0.26}, "LDA": {"the residual resistivity, in µΩ·cm": 172, "the same from each cell alone, µΩ·cm": [169, 174, 173], "the same from η of 0.2 to 0.6 eV, µΩ·cm": 173, "the same for the perfect crystal, which should give zero, µΩ·cm": 2.5, "states at the Fermi level, per eV and atom": 0.49, "the perfect crystal's states there": 0.26}}, "the methods' range, as % of their mean": 5, "the resistivity over the number of defects for each 100 of all the sites, µΩ·cm": {"r²SCAN": 15, "PBEsol": 14, "LDA": 14}, "each element's rough share of the states at the Fermi level within the atoms' spheres, in r²SCAN, %": {"Zr": 78, "Al": 22}, "the relaxed cells, in PBEsol": {"density, g/cm³": 3.99, "the perfect crystal's density, g/cm³": 4.19, "swelling over the perfect crystal with as many sites, % by volume (unsure by 0.5 points or more)": -3.0, "the largest principal strain of any cell against the perfect crystal, at equal volumes, % (unsure by up to 2 points)": 3.2, "rms move of the atoms from their sites, Å": 0.16, "shortest and typical distance from an atom of the first element to the nearest of the second, Å": {"Zr–Zr": [3.13, 3.9], "Zr–Al": [2.72, 2.79], "Al–Al": [2.62, 2.78]}}, "the first cell": {"vectors, Å": [[-8.034, -11.985, -0.029], [12.055, -7.993, 0.013], [0.032, 0.02, 16.485]], "atoms, Å": [["Al", 2.15, -15.98, 16.39], ["Al", -0.01, -13.99, 16.45], ["Al", 2.08, -15.99, 4.19], ["Al", 0.08, -14.0, 4.12], ["Al", 0.05, -15.96, 6.26], ["Al", 0.0, -15.94, 10.39], ["Al", 4.05, -17.87, 8.26], ["Al", 1.98, -15.96, 8.28], ["Al", 1.92, -15.87, 12.33], ["Al", 2.07, -17.93, 14.29], ["Al", 2.06, -18.01, 2.04], ["Al", 4.22, -14.04, 16.41], ["Al", 3.91, -13.92, 4.12], ["Al", 4.03, -15.94, 10.56], ["Al", -2.07, -12.05, -0.02], ["Al", -4.22, -10.06, 0.04], ["Al", -1.92, -11.99, 4.12], ["Al", -3.91, -10.08, 4.12], ["Al", -3.99, -12.03, 6.08], ["Al", -3.99, -11.95, 10.43], ["Al", -1.96, -12.08, 8.29], ["Al", 0.07, -13.9, 12.35], ["Al", -1.97, -11.92, 12.39], ["Al", -2.01, -14.02, 14.26], ["Al", -1.95, -13.99, 2.18], ["Al", 2.11, -11.96, 16.41], ["Al", 2.03, -11.95, 4.09], ["Al", 0.03, -9.96, 4.08], ["Al", 0.01, -11.97, 6.2], ["Al", -0.05, -12.03, 10.29], ["Al", 4.08, -14.03, 8.23], ["Al", 1.98, -11.95, 12.38], ["Al", 2.02, -13.94, 14.35], ["Al", 2.09, -13.98, 2.01], ["Al", 4.08, -9.95, 16.32], ["Al", 6.04, -11.89, 4.09], ["Al", 4.03, -9.95, 4.09], ["Al", 4.02, -11.98, 6.19], ["Al", 4.05, -12.01, 10.38], ["Al", 6.12, -12.04, 8.23], ["Al", -4.0, -5.99, 12.36], ["Al", 6.09, -11.97, 12.35], ["Al", 6.05, -14.01, 14.27], ["Al", 6.03, -13.99, 2.3], ["Al", -2.01, -3.99, 16.44], ["Al", 8.03, -9.94, 16.45], ["Al", -1.94, -3.96, 4.12], ["Al", 8.07, -9.96, 4.11], ["Al", 8.06, -12.0, 6.19], ["Al", 8.04, -12.0, 10.28], ["Al", -4.0, -10.04, 8.21], ["Al", 6.08, -15.92, 8.18], ["Al", -3.95, -9.94, 12.4], ["Al", 6.23, -15.99, 12.36], ["Al", -2.08, -8.02, 0.01], ["Al", 7.83, -14.04, 0.07], ["Al", -1.94, -7.97, 4.1], ["Al", -3.89, -5.92, 4.13], ["Al", -3.99, -7.98, 6.04], ["Al", -3.98, -7.93, 10.23], ["Al", 0.02, -10.01, 8.25], ["Al", -2.01, -7.94, 8.26], ["Al", -0.05, -10.04, 12.38], ["Al", -2.09, -8.01, 12.38], ["Al", -2.07, -10.01, 14.49], ["Al", -2.04, -10.01, 2.01], ["Al", 2.06, -8.03, 16.3], ["Al", 0.07, -5.99, 16.37], ["Al", 2.05, -7.94, 4.09], ["Al", 0.05, -5.96, 4.1], ["Al", 0.04, -7.97, 6.17], ["Al", 0.02, -8.02, 10.47], ["Al", 4.04, -10.02, 8.26], ["Al", 2.03, -7.98, 8.34], ["Al", 4.0, -10.08, 12.37], ["Al", 1.96, -8.3, 12.43], ["Al", 2.05, -9.96, 1.99], ["Al", 6.02, -7.9, 16.35], ["Al", 4.09, -5.83, 16.24], ["Al", 6.04, -7.95, 4.11], ["Al", 4.04, -5.93, 4.09], ["Al", 4.06, -7.98, 6.25], ["Al", 4.03, -8.02, 10.53], ["Al", 8.02, -9.88, 8.28], ["Al", 8.02, -10.03, 12.37], ["Al", 6.0, -9.96, 14.31], ["Al", 6.03, -9.95, 2.0], ["Al", 10.1, -7.91, 16.4], ["Al", 8.01, -5.91, 16.42], ["Al", 8.08, -5.97, 4.13], ["Al", 8.07, -7.99, 6.11], ["Al", 7.96, -7.93, 10.5], ["Al", 0.06, -2.02, 8.39], ["Al", 10.1, -7.97, 8.33], ["Al", 9.96, -7.98, 12.37], ["Al", 10.02, -9.97, 14.3], ["Al", 10.07, -9.92, 2.13], ["Al", 0.05, -5.96, 8.37], ["Al", -2.04, -4.01, 8.3], ["Al", -2.16, -3.99, 12.38], ["Al", -2.08, -6.01, 14.36], ["Al", -2.02, -6.0, 2.05], ["Al", 2.13, -3.87, 16.27], ["Al", 0.0, -1.97, 16.33], ["Al", 2.05, -3.96, 4.09], ["Al", 0.03, -1.95, 4.12], ["Al", 0.05, -3.99, 6.21], ["Al", 0.02, -3.98, 10.46], ["Al", 4.11, -6.03, 8.47], ["Al", 2.13, -4.01, 8.44], ["Al", 1.87, -3.98, 12.32], ["Al", 1.98, -6.03, 14.13], ["Al", 2.04, -5.95, 1.96], ["Al", 6.09, -4.04, 4.12], ["Al", 4.05, -3.97, 6.14], ["Al", 7.95, -6.07, 8.41], ["Al", 6.01, -4.03, 8.44], ["Al", 8.19, -5.92, 12.4], ["Al", 6.05, -5.88, 14.14], ["Al", 6.04, -5.9, 1.98], ["Al", -5.98, -12.09, 16.34], ["Al", 4.34, -17.89, 16.28], ["Al", -6.06, -11.97, 4.07], ["Al", 3.85, -18.16, 4.11], ["Al", 4.02, -19.95, 6.17], ["Al", -7.99, -11.95, 10.53], ["Al", -3.97, -13.99, 8.34], ["Al", -6.02, -11.98, 8.29], ["Al", -5.9, -11.73, 12.38], ["Al", 2.01, -1.99, 14.14], ["Al", 2.04, -1.99, 2.05], ["Zr", 0.1, -15.97, 1.91], ["Zr", 0.0, -15.92, 14.47], ["Zr", 2.05, -17.95, 10.23], ["Zr", 1.97, -17.99, 6.38], ["Zr", 4.08, -16.03, 1.97], ["Zr", 4.02, -15.92, 14.22], ["Zr", -3.99, -12.07, 1.97], ["Zr", -3.97, -12.08, 14.45], ["Zr", -2.13, -14.04, 10.45], ["Zr", -1.96, -14.01, 6.3], ["Zr", 0.06, -11.97, 1.87], ["Zr", 0.02, -11.93, 14.58], ["Zr", 2.02, -13.94, 10.17], ["Zr", 1.99, -13.9, 6.38], ["Zr", 4.06, -11.96, 1.86], ["Zr", 4.07, -12.06, 14.45], ["Zr", 6.04, -13.98, 10.26], ["Zr", 6.01, -13.98, 6.14], ["Zr", 8.06, -11.95, 1.93], ["Zr", 7.98, -11.98, 14.61], ["Zr", -5.98, -9.92, 10.19], ["Zr", -5.99, -9.99, 6.23], ["Zr", -4.08, -8.03, 2.04], ["Zr", -4.07, -8.03, 14.61], ["Zr", -2.01, -9.98, 10.17], ["Zr", -1.97, -9.99, 6.33], ["Zr", 0.02, -7.97, 1.86], ["Zr", -0.08, -8.0, 14.45], ["Zr", 2.0, -10.07, 10.16], ["Zr", 2.03, -9.96, 6.3], ["Zr", 4.03, -7.92, 1.83], ["Zr", 4.1, -7.88, 14.29], ["Zr", 6.03, -9.95, 10.21], ["Zr", 6.04, -9.99, 6.31], ["Zr", 8.01, -7.95, 1.88], ["Zr", 8.01, -7.94, 14.48], ["Zr", 10.03, -9.97, 10.26], ["Zr", 10.09, -10.0, 6.38], ["Zr", -1.97, -5.99, 10.29], ["Zr", -1.94, -5.97, 6.33], ["Zr", 0.02, -3.99, 1.84], ["Zr", -0.07, -4.02, 14.41], ["Zr", 2.03, -6.06, 10.45], ["Zr", 2.07, -5.99, 6.38], ["Zr", 4.04, -3.93, 1.87], ["Zr", 4.01, -3.99, 14.01], ["Zr", 5.94, -5.91, 10.7], ["Zr", 6.05, -5.98, 6.36], ["Zr", -7.99, -11.97, 1.79], ["Zr", 12.07, -7.98, 14.33], ["Zr", 2.09, -1.95, 10.42], ["Zr", 2.03, -2.01, 6.37]]}, "notes_on_the_results": {"doubts": ["A cell changed its shape by 3%, which a film's surroundings might not allow.", "A relaxation stopped early, with forces of up to 0.11 eV/Å and pressures of up to 0.2 GPa."]}, "run_times": ["relaxations with the learned potential PET-MAD, and not DFT, 4 runs (183 to 208 atoms): 41 to 56 s each on 4 vCPUs (AMD EPYC).", "PBEsol relaxation, in VASP, 7 runs (183 to 208 atoms): 794 to 4,399 s each on 32 vCPUs (AMD EPYC).", "r²SCAN single point with optical matrix elements, in VASP, 6 runs (183 to 208 atoms): 1,981 to 2,914 s each on 32 vCPUs (AMD EPYC, Intel Xeon).", "PBEsol single point with optical matrix elements, in VASP, 6 runs (183 to 208 atoms): 833 to 2,145 s each on 32 vCPUs (AMD EPYC, Intel Xeon).", "LDA single point with optical matrix elements, in VASP, 6 runs (183 to 208 atoms): 992 to 1,575 s each on 32 vCPUs (AMD EPYC)."]}